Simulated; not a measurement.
{"formula": "KLaSi(CN2)4", "space_group": "P2_12_12", "property": "Seebeck coefficient against doping and temperature", "of": {"carriers": "holes"}, "method": {"name": "Boltzmann equation at a constant relaxation time, on r²SCAN's bands with spin–orbit coupling", "program": "The DFT code and BoltzTraP2 26.3.1", "known_error": "In our only tests with gaps over 1 eV in r²SCAN, on three oxides and TiCoSb, whose gaps reach 2.2 eV, it fell short of all 14 measured coefficients, typically by a third. Our checks add no k-points between the lines that a note describes, so a value can occasionally be off by several times what they show, above all where many bands cross near an edge, as in a supercell."}, "notes": ["Each mass is that of one parabolic band with as many holes and the same conductivity or Seebeck coefficient.", "While one sign of carrier conducts, the coefficient depends on how the relaxation time changes with energy, and not on its length. The second set of values has scattering in proportion to the density of states, which in doped crystals missed measurements by more, nearly always falling short, and sometimes had the wrong sign.", "The highest power factor is sought among the dopings of 10¹⁷ to 10²¹ per cm³ that give the coefficient the carriers' own sign, and leave the Fermi level within 0.5 eV of the gap.", "Doping only moves the Fermi level in the static crystal's bands, which is crude at 10²¹ per cm³. Phonon drag and polarons are left out, and whether the crystal can be so doped or so heated isn't calculated.", "The remaining notes are on the crystal's structure and ground state.", "The gap in r²SCAN is typically 20 to 30% too narrow, by our tests."], "caution": "Some of these results are doubtful; see the notes after them.", "values": {"net_doping_per_cm3": [1e+18, 1e+19, 1e+20, 1e+21], "seebeck_coefficient_microvolt_per_K": {"300 K": [681, 483, 288, 110], "600 K": [748, 549, 351, 154], "900 K": [775, 576, 378, 178]}, "seebeck_coefficient_with_scattering_by_density_of_states_microvolt_per_K": {"300 K": [635, 438, 245, 91], "600 K": [717, 518, 321, 129], "900 K": [750, 552, 354, 155]}, "seebeck_coefficient_by_axis_microvolt_per_K": {"a": {"300 K": [691, 493, 297, 115], "600 K": [751, 552, 354, 154], "900 K": [773, 575, 376, 174]}, "b": {"300 K": [682, 484, 288, 109], "600 K": [745, 547, 349, 150], "900 K": [771, 572, 374, 172]}, "c": {"300 K": [607, 409, 210, 49], "600 K": [738, 540, 346, 201], "900 K": [834, 636, 440, 263]}}, "conductivity_over_relaxation_time_1e18_per_ohm_m_s": {"300 K": [0.0069, 0.069, 0.68, 6.3], "600 K": [0.0059, 0.059, 0.58, 5.4], "900 K": [0.0048, 0.048, 0.47, 4.3]}, "conductivity_over_relaxation_time_by_axis_1e18_per_ohm_m_s": {"a": {"300 K": [0.009, 0.09, 0.89, 8.8], "600 K": [0.008, 0.08, 0.8, 7.5], "900 K": [0.0065, 0.065, 0.65, 5.9]}, "b": {"300 K": [0.011, 0.11, 1.0, 9.6], "600 K": [0.0089, 0.089, 0.88, 8.1], "900 K": [0.0071, 0.071, 0.7, 6.4]}, "c": {"300 K": [0.0013, 0.013, 0.12, 0.45], "600 K": [0.00072, 0.0072, 0.069, 0.55], "900 K": [0.00066, 0.0066, 0.065, 0.63]}}, "fermi_level_below_the_valence_band_top_eV": {"300 K": [-0.14, -0.08, -0.02, 0.07], "600 K": [-0.34, -0.22, -0.1, 0.04], "900 K": [-0.55, -0.38, -0.2, 0.0]}, "conductivity_mass_in_electron_masses": {"300 K": [4.1, 4.1, 4.1, 4.5], "600 K": [4.8, 4.8, 4.8, 5.2], "900 K": [5.9, 5.9, 6.0, 6.5]}, "seebeck_mass_in_electron_masses": {"300 K": [4.3, 4.3, 4.3, 4.1], "600 K": [3.6, 3.6, 3.5, 3.2], "900 K": [2.9, 2.9, 2.9, 2.6]}, "highest_power_factor_over_relaxation_time_1e10_W_per_m_K2_s": {"300 K": 8.4, "600 K": 13, "900 K": 14}, "doping_at_that_power_factor_per_cm3": {"300 K": 5e+20, "600 K": 7e+20, "900 K": 8e+20}, "seebeck_coefficient_at_that_power_factor_microvolt_per_K": {"300 K": 157, "600 K": 183, "900 K": 194}, "gap_of_these_bands_eV": 4.28}, "structure": {"cell": {"a": 7.581, "b": 9.511, "c": 6.901}, "sites": [["K", "2a", 0, 0, 0.0812], ["La", "2b", 0, 0.5, 0.7409], ["Si", "2b", 0, 0.5, 0.2473], ["C", "4c", 0.1709, 0.2707, 0.3643], ["C", "4c", 0.2141, 0.7, 0.1258], ["N", "4c", 0.0999, 0.3873, 0.4059], ["N", "4c", 0.1365, 0.5858, 0.0873], ["N", "4c", 0.2106, 0.3073, 0.8462], ["N", "4c", 0.2364, 0.1604, 0.3291]], "relaxed_in": "r²SCAN", "starting_structure": "a calculated one from the Materials Project"}, "ground_state": {"method": "r²SCAN", "program": "dft", "energy_above_hull_meV_per_atom": 27, "magnetic_order": "none"}, "notes_on_the_results": {"notes": ["The bands have a gap of 4.28 eV, against a gap of 4.29 eV without spin–orbit coupling. r²SCAN puts empty f bands too low and filled ones too high, so these results would be unreliable if the narrow f bands of La lay near a band edge, which this calculation doesn't tell.", "Within 0.3 eV of their top, the valence bands have maxima at Γ (one valley), at the zone-boundary point k = (0, 0.5, 0.5) (one valley, 0.11 eV lower), at the zone-boundary point k = (0.5, 0, 0.5) (one valley, 0.16 eV lower) and at Γ (one valley, 0.25 eV lower). Here k is in the reciprocal axes of the conventional cell. Valleys with a barrier of under 15 meV between them count as one. Where two bands cross, the interpolation can make the crossing look like a valley.", "The sums count the calculated bands' states within 1.2 eV of the band edges, with BoltzTraP2's limit on the Fermi function's argument (fd._FD_XMAX) set to 60. For the second set, our script finds the mean squared velocity at each energy in bins of 0.005 meV, on up to eight randomly shifted k-meshes.", "BoltzTraP2 interpolated the bands from 342 k-points that symmetry leaves distinct, and misses further points near the edges by about 1 meV. The crystal's lattice planes lie up to 9.5 Å apart, so each k-point near a band edge was put on a line of 16 across the zone, at right angles to those planes. As a check, the sums were repeated with lines of half as many, and with a Fourier series that is smoother from one line to the next, each time with other random shifts. That changes the given tables of Seebeck coefficients and conductivities by 4% or less, with a coefficient's size taken as at least 86 μV/K and at most 500.", "The values without an axis are for grains of all orientations side by side. It can conduct under 5% as well along c as it does at best, so the coefficient there is of little use."]}, "run_times": {"this_property": ["r²SCAN+SOC single point with band energies, 2 runs (30 atoms, 24 k-points): 69 s (bands at 24 k-points) and 3.0 min (bands at 82 k-points) on 16 vCPUs (Intel Xeon).", "r²SCAN+SOC single point with band energies, 2 runs (30 atoms, 24 k-points, bands at 139 k-points): 3.7 to 4.1 min each on 16 vCPUs (Intel Xeon).", "BoltzTraP2, band interpolation and Boltzmann transport, 3 runs (30 atoms, 58 bands): from 53 s (342 irreducible k-points) to 56 s (190 irreducible k-points) on 4 vCPUs (AMD EPYC), summing to 2.7 min.", "BoltzTraP2, band interpolation and search for valleys (30 atoms, 58 bands, 70 irreducible k-points): 3 s on 4 vCPUs (AMD EPYC).", "Together these used 3.4 vCPU-hours."]}}